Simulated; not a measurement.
{"formula": "Hf2CrIr", "space_group": "Fm-3m", "property": "plasma frequency and Fermi velocity", "method": {"name": "r²SCAN", "program": "The DFT code and BoltzTraP2 26.3.1", "known_error": "In our tests on 28 metals, its plasma frequencies missed the measured ones by 13% in the median and were mostly too high, most of all in the magnets Fe and FeSn, at 1.7 and 2.6 times the measured."}, "notes": ["BoltzTraP2 interpolated the bands from 256 irreducible k-points. The sums over the Fermi surface are at 300 K, without spin–orbit coupling. The plasma frequency is Drude's, unscreened. All electrons are taken to have one mean free path λ, which isn't calculated. Correlations that make electrons heavier are left out.", "These are the figures of the magnetic order that is given, and can change much with that order.", "The remaining notes are on the crystal's structure and ground state.", "r²SCAN puts the magnetic metals Cr, Fe and Co too low in energy beside many of their compounds, so one that has been made can seem unstable, most of all where that element is among its competing phases.", "r²SCAN can give a metal moments that are too large, or that the real one lacks, and can choose the wrong order."], "values": {"plasma_frequency_eV": 3.99, "rms_fermi_velocity_1e5_m_per_s": 3.53, "resistivity_times_mean_free_path_1e-16_ohm_m2": 12.2, "spin_polarisation_of_current_percent": -55}, "structure": {"cell": {"a": 6.461}, "sites": [["Hf", "8c", 0.25, 0.25, 0.25], ["Cr", "4a", 0, 0, 0], ["Ir", "4b", 0.5, 0.5, 0.5]], "relaxed_in": "r²SCAN", "starting_structure": "a calculated one from the Alexandria database"}, "ground_state": {"method": "r²SCAN", "program": "dft", "energy_above_hull_meV_per_atom": 132, "magnetic_order": "ferromagnetic"}, "notes_on_the_results": {"notes": ["The mean plasma frequency is 1.90 eV for the majority spin and 3.50 eV for the minority spin, which add in squares. In these sums the two spins have 0.06 and 0.76 states per eV and atom, with root-mean-square velocities of 6.29 and 3.22 × 10⁵ m/s. With one relaxation time, the current's spin polarisation is 55%, in favour of the minority spin."]}, "run_times": {"this_property": ["r²SCAN single point with band energies, 3 runs (4 atoms, 15×15×15 k-mesh, spin-polarised): from 43 s (bands at 47 k-points) to 52 s (bands at 256 k-points) on 4 vCPUs (Intel Xeon), summing to 2.4 min.", "r²SCAN single point with band energies, 2 runs (4 atoms, 15×15×15 k-mesh, bands at 320 k-points, spin-polarised): 19 to 24 s each on 16 vCPUs (Intel Xeon).", "BoltzTraP2, band interpolation and Boltzmann transport, 3 runs (4 atoms, 9 bands): from 13 s (47 irreducible k-points) to 18 s (256 irreducible k-points) on 4 vCPUs (AMD EPYC), summing to 45 s.", "Together these used 24 vCPU-minutes."]}}